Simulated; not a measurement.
{"formula": "BaAg2TiO4", "space_group": "I222", "property": "lattice thermal conductivity", "of": {"temperature_K": 300}, "method": {"name": "the phonons' Boltzmann equation by relaxation times, with three-phonon and isotope scattering, and wave-like tunnelling between branches, on forces from r²SCAN", "program": "The DFT code and phono3py 4.13, with our own scripts for the force constants", "known_error": "In our tests near 300 K, some in PBEsol, crystals that were too anharmonic for this method or had imaginary modes came out at 0.3 to 4 times the measured value."}, "notes": ["The crystal is taken as perfectly ordered, and any mixing of its elements on one kind of site, as in a solid solution, would usually lower the conductivity, and greatly if their masses differ widely.", "Wavevectors q are in the reciprocal axes of the conventional cell.", "The remaining notes are on the crystal's structure and ground state.", "r²SCAN puts Cu's and Ag's filled d levels too high, so such a compound's gap is typically 0.8 to 1.5 eV too narrow, and can close."], "caution": "Some of these results are doubtful; see the notes after them.", "values": {}, "structure": {"cell": {"a": 5.828, "b": 6.063, "c": 7.119}, "sites": [["Ag", "4i", 0, 0, 0.2917], ["Ba", "2b", 0.5, 0, 0], ["Ti", "2d", 0, 0.5, 0], ["O", "8k", 0.1741, 0.3237, 0.1534]], "relaxed_in": "r²SCAN", "starting_structure": "a calculated one from the Alexandria database"}, "ground_state": {"method": "r²SCAN", "program": "dft", "energy_above_hull_meV_per_atom": 102, "magnetic_order": "none"}, "notes_on_the_results": {"notes": ["The conductivity isn't settled, since the fitted force constants give imaginary phonons, among them a long sound wave of 5i cm⁻¹ at q = (1/9, 0, 0) (in the Brillouin zone of I222), with 48% of its kinetic energy on Ag, 29% on Ba, 14% on O and 10% on Ti, which may be the fit's error or a real instability.", "With the imaginary modes simply left out, phono3py gives 1.1 W/(m K) at 300 K, as a mean over directions, with principal values from 0.95 to 1.2. That is by relaxation times and tunnelling, and without four-phonon scattering. It may be far off, and counts as no value. In our test in DFT, five real crystals with modes of up to 110i cm⁻¹ came out at 0.3 to 1.9 times their measured conductivities.", "A separate calculation of its harmonic spectrum, by frozen waves, found no imaginary mode at its own wavevectors."]}, "run_times": {"this_property": ["Drawing of randomly displaced supercells: 1 s on 4 vCPUs (Intel Xeon).", "r²SCAN single point, 44 runs: from 17 s (40 atoms, 12 k-points) to 72 s (40 atoms, 24 k-points) on 16 vCPUs, summing to 19 min.", "r²SCAN single point, 138 runs: from 20 s (24 atoms, 12 k-points) to 78 s (40 atoms, 9 k-points) on 4 vCPUs, summing to 1.7 h.", "r²SCAN DFPT permittivity and Born charges with their ground state (8 atoms, 5×5×5 k-mesh, 6×6×6 k-mesh for the field's response in a reduced basis): 2.5 min on 16 vCPUs (AMD EPYC).", "phono3py, harmonic phonons, after a fit of force constants to given forces (8 atoms, 1,458 q-points): 40 s on 16 vCPUs (Intel Xeon).", "phono3py, phonon Boltzmann transport by relaxation times with three-phonon scattering, after a fit of force constants to given forces (8 atoms, 1,458 q-points): 2.4 min on 16 vCPUs (Intel Xeon).", "Together these used 13 vCPU-hours."]}}